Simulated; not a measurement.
{"formula": "HfZrRh", "space_group": "Cmcm", "property": "relaxed structure and formation energy", "method": {"name": "r²SCAN", "program": "dft", "known_error": "On alloys and other crystals with few anions or none in our tests, it missed measured formation enthalpies by 0.05 eV per atom and volumes by 1.5% on average. Its competing phases and elements may have used any of our builds. Put on one zero, their energies agreed within 0.13 meV per atom in nine of ten, but about one magnetic run in fifty ended in another state."}, "notes": ["A learned potential took the relaxation's first steps, and DFT finished it. No distortion of lower symmetry was looked for, except any that an order of spins or orbitals brings, so the crystal may be unstable against one.", "The values with spin–orbit coupling rest on a further run, with no atom moved. All the others leave it out.", "The hull is built from a list of measured and predicted phases of these elements, in the same method. Most of those were relaxed by a learned potential and then loosely by DFT, which in a few left the potential's cell as it was.", "In our tests the cohesive energies of 22 transition metals missed by 0.4 eV per atom on average, and a compound carries its elements' errors in proportion.", "The states at the Fermi level are averaged over about 0.1 eV.", "The formation energy is relative to hcp Hf, ω-Zr (lower in r²SCAN than its usual form) and fcc Rh."], "values": {"formation_energy_eV_per_atom": -0.618, "energy_above_hull_meV_per_atom": 15, "cohesive_energy_eV_per_atom": 6.45, "band_gap_eV": 0.0, "states_at_fermi_level_per_eV_per_atom": 0.69, "unenhanced_sommerfeld_coefficient_mJ_per_K2_per_mol_of_atoms": 1.62, "density_g_per_cm3": 10.91, "volume_Å3_per_atom": 18.91, "magnetic_order": "none", "formation_energy_with_spin_orbit_eV_per_atom": -0.621, "band_gap_with_spin_orbit_eV": 0.0, "states_at_fermi_level_with_spin_orbit_per_eV_per_atom": 0.69, "dimensions_of_bonding": 3, "is_polar": false, "nearest_neighbours_Å": {"Hf–Rh": 2.82, "Zr–Rh": 2.84}, "neighbours": {"Hf": "4 Rh (2 at 2.82 and 2 at 2.84 Å), 7 Zr (2 at 3.07, 4 at 3.27 and 1 at 3.28 Å) and 2 Hf at 3.09 Å", "Zr": "4 Rh (2 at 2.84 and 2 at 2.85 Å), 2 Zr at 3.05 Å and 7 Hf (2 at 3.07, 4 at 3.27 and 1 at 3.28 Å)", "Rh": "4 Hf (2 at 2.82 and 2 at 2.84 Å), 4 Zr (2 at 2.84 and 2 at 2.85 Å) and 4 Rh at 3.27 Å"}, "lowest_mixture_of_other_formulas": [{"formula": "HfZrRh2", "space_group": "Cmcm", "share_of_atoms": 0.444, "formation_energy_eV_per_atom": -0.929, "structure_is_from": "OQMD"}, {"formula": "HfZr2", "space_group": "P6/mmm", "share_of_atoms": 0.333, "formation_energy_eV_per_atom": -0.03, "structure_is_from": "OQMD"}, {"formula": "HfRh", "space_group": "Cmcm", "share_of_atoms": 0.222, "formation_energy_eV_per_atom": -0.946, "structure_is_by_analogy": true}], "energy_above_that_mixture_meV_per_atom": 15}, "structure": {"cell": {"a": 4.626, "b": 10.587, "c": 4.633}, "sites": [["Hf", "4c", 0, 0.0963, 0.25], ["Zr", "4c", 0, 0.406, 0.25], ["Rh", "4c", 0, 0.7484, 0.25]], "relaxed_in": "r²SCAN", "before_relaxation": {"source": "a calculated one from the Alexandria database", "space_group": "Cmcm", "cell": {"a": 4.661, "b": 10.587, "c": 4.659}, "sites": [["Hf", "4c", 0, 0.0966, 0.25], ["Zr", "4c", 0, 0.4069, 0.25], ["Rh", "4c", 0, 0.7485, 0.25]]}}, "notes_on_the_results": {"notes": ["Another structure of this formula, one built by analogy with a form of HfZrIr, in space group Pnma, lies 10 meV per atom below the crystal. That structure has a formation energy of −0.628 eV per atom and 20.0 Å³ per atom, and is listed with 12 atoms in its primitive cell. On its own mesh of k-points, that structure's gap is zero in r²SCAN.", "No lower state came from starting with parallel or opposed spins."]}, "run_times": {"relaxation_and_ground_state": ["The learned potential PET-MAD, first guess at the structure, which DFT may not use (6 atoms): 18 s on 4 vCPUs (AMD EPYC).", "r²SCAN single point, 9 runs: from 9 s (6 atoms, 288 k-points, light settings) to 24 s (12 atoms, 144 k-points, spin-polarised, light settings) on 4 vCPUs (AMD EPYC), summing to 2.4 min.", "r²SCAN single point, 2 runs (12 atoms, 144 k-points, spin-polarised, light settings): 13 to 16 s each on 16 vCPUs (AMD EPYC).", "r²SCAN relaxation (6 atoms, 320 k-points, 5 steps): 21 s on 4 vCPUs (AMD EPYC).", "r²SCAN relaxation (6 atoms, 864 k-points, 4 steps): 8 s on 16 vCPUs (AMD EPYC).", "r²SCAN single point with band energies (6 atoms, 420 k-points, bands at 342 k-points): 9 s on 16 vCPUs (AMD EPYC).", "r²SCAN single point with density of states (6 atoms, 300 k-points, 2,400-point k-mesh for the density of states): 7 s on 16 vCPUs (AMD EPYC).", "r²SCAN+SOC single point with density of states (6 atoms, 300 k-points, 2,400-point k-mesh for the density of states): 39 s on 16 vCPUs (AMD EPYC).", "Together these used 37 vCPU-minutes."]}}